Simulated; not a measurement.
{"formula": "Mn(SCN)2", "space_group": "C2/m", "property": "band gap and magnetic moments under pressure", "method": {"name": "r²SCAN+rVV10, from cells of slightly less and more volume with the shape and atoms relaxed, at 0 K", "program": "dft", "known_error": "In our tests of r²SCAN on nine mostly stiff crystals without moments, the gap's dE/d ln V was on average 1.0 eV from the measured one and its dE/dP 7 meV per GPa, though a soft crystal's error per GPa can be many times that, and those tests say nothing of a magnet's slopes."}, "notes": ["Its molecules, chains or layers are only weakly bound to one another, so the modulus, and any slope per GPa, is rough.", "The remaining notes are on the crystal's structure and ground state.", "Without a U, the gap in r²SCAN+rVV10 of a compound with moments on an open d shell can be several times too narrow.", "r²SCAN+rVV10 can choose the wrong magnetic order, or give one to a crystal that really has none."], "structure": {"cell": {"a": 10.653, "b": 3.846, "c": 6.11, "beta": 103.22}, "sites": [["Mn", "2a", 0, 0, 0], ["C", "4i", 0.2424, 0, 0.7802], ["N", "4i", 0.1419, 0, 0.8273], ["S", "4i", 0.3829, 0, 0.7162]], "relaxed_in": "r²SCAN+rVV10", "starting_structure": "a calculated one from the Open Quantum Materials Database"}, "values": {"gap_slope_with_pressure_meV_per_GPa": -130, "gap_slope_with_log_volume_eV": 2.49, "least_direct_gap_slope_with_log_volume_eV": 2.25, "log_moment_slope_with_log_volume": 0.05, "hydrostatic_bulk_modulus_GPa": 19.2}, "ground_state": {"method": "r²SCAN+rVV10", "program": "dft", "energy_above_hull_meV_per_atom": 268, "band_gap_eV": 2.19, "magnetic_order": "antiferromagnetic"}, "notes_on_the_results": {"notes": ["With 2% less and more volume (steps of 0.02 in ln V), and the shape and atoms relaxed, in the same magnetic order, the pressure changes by +0.42 and −0.35 GPa, which is a bulk modulus of 19.2 GPa. Each 1% of volume changes a by 0.09%, b by 0.33% and c by 0.60%, and the angles too.", "The r²SCAN+rVV10 gap changes by −52 meV when squeezed and by +48 meV when stretched, so dE/d ln V is 2.49 eV and dE/dP is −130.0 meV per GPa.", "The least direct gap changes by −47 meV when squeezed and by +43 meV when stretched, so its dE/d ln V is 2.25 eV and its dE/dP is −117.7 meV per GPa.", "The integral of the spin density's size, which is 0.71 μB per atom, changes by −0.12% when squeezed and by +0.10% when stretched, so d ln m/d ln V is 0.05."]}, "run_times": {"this_property": ["r²SCAN+rVV10 relaxation in a fixed cell, 7 runs (14 atoms, 150 k-points, spin-polarised): from 10 s (1 step) to 47 s (5 steps) on 16 vCPUs, summing to 2.5 min.", "r²SCAN+rVV10 single point with band energies, 3 runs (14 atoms, 150 k-points, bands at 45 k-points, spin-polarised): 10 to 14 s each on 16 vCPUs (AMD EPYC), summing to 35 s.", "Together these used 49 vCPU-minutes."]}}